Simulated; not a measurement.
{"formula": "TlBiTe2", "space_group": "R-3m", "property": "relaxed structure and ground state", "method": {"name": "rev-vdW-DF2", "program": "VASP 6.6.1", "in_general": "The crystal is relaxed with density functional theory in VASP, a plane-wave PAW code, using rev-vdW-DF2, a nonlocal van der Waals functional, with spin. DFT starts from a learned potential's guess (PET-MAD or PET-OMat) where that lies near the starting structure, and from the starting structure too where the guess goes far. A few collinear magnetic orders are tried wherever a moment survives, and the relaxation keeps the starting symmetry unless such an order lowers it. All this is at 0 K, for perfectly ordered crystals, without zero-point energy, spin–orbit coupling or a Hubbard U. VASP gives the energies, forces and stresses, and our own optimiser moves the atoms and the cell, with the stress corrected for the finite cutoff.", "caveats": ["Spin–orbit coupling, which is left out, may narrow or close this gap. In our tests on 266 insulators with bismuth, pooled over methods from PBE and r²SCAN to hybrids and G₀W₀, it took 0.45 eV off the gap in the median, and up to 1.7."]}, "structure": {"cell": {"a": 4.55, "c": 23.54}, "sites": [["Tl", "3a", 0, 0, 0], ["Bi", "3b", 0, 0, 0.5], ["Te", "6c", 0, 0, 0.2422]], "relaxed_in": "rev-vdW-DF2", "starting_structure": "a calculated one from the Materials Project", "before_relaxation": {"space_group": "R-3m", "cell": {"a": 4.553, "c": 23.891}, "sites": [["Tl", "3a", 0, 0, 0], ["Bi", "3b", 0, 0, 0.5], ["Te", "6c", 0, 0, 0.2407]]}}, "values": {"volume_Å3_per_atom": 35.17, "density_g_per_cm3": 7.89, "formation_energy_eV_per_atom": -0.29, "band_gap_eV": 0.32, "least_direct_gap_eV": 0.36, "magnetic_order": "none"}, "measured": ["Measured at an unlisted temperature: a = 4.527 Å and c = 23.118 Å (Hockings and White, Acta Crystallographica 14, 328, 1961; COD 2310403). The relaxed volume is 2.9% larger. Only the cell is compared, since that entry's coordinates are uncertain."], "notes_on_the_results": {"notes": ["Relaxed TlBiTe₂: space group R-3m, 4 atoms in the primitive cell, 35.17 Å³ per atom, 7.89 g/cm³", "Neighbours: Tl has 6 Te at 3.39 Å [TlTe₆ octahedron, angles 84 to 96°]. Bi has 6 Te at 3.17 Å [BiTe₆ octahedron]. Te has 3 Bi at 3.17 Å and 3 Tl at 3.39 Å.", "Formation energy: −0.290 eV per atom, from hcp Tl (space group P6_3/mmc), rhombohedral Bi (space group R-3m) and trigonal Te (space group P3_121).", "Magnetism: no moments survive from a start with parallel spins.", "Band gap (rev-vdW-DF2): 0.32 eV, indirect, from a point near k = (0.13, 0, 1.13) to Γ. The least direct gap is 0.36 eV, at Γ. Spin–orbit coupling, which is left out, may narrow or close this gap. In our tests on 266 insulators with bismuth, pooled over methods from PBE and r²SCAN to hybrids and G₀W₀, it took 0.45 eV off the gap in the median, and up to 1.7. Here k is in the reciprocal axes of the conventional cell."]}, "run_times": {"this_calculation": ["VASP, rev-vdW-DF2 single point (4 atoms, 32 k-points, spin-polarised, light settings): 25 s on 16 vCPUs (AMD EPYC).", "The learned potential PET-OMat, finite-difference Hessian to precondition DFT's relaxation, 2 runs (4 atoms): 10 to 12 s each on 4 vCPUs (Intel Xeon).", "VASP, rev-vdW-DF2 relaxation, 2 runs (4 atoms): 72 s (64 k-points, 4 steps) and 2.0 min (196 k-points, 3 steps) on 16 vCPUs.", "VASP, rev-vdW-DF2 single point with band energies (4 atoms, 196 k-points, bands at 168 k-points): 76 s on 16 vCPUs (AMD EPYC).", "Together these used 80 vCPU-minutes."]}}